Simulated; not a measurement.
{"formula": "Ti4CrSi3", "space_group": "I4/mcm", "property": "magnetic moments under pressure", "method": {"name": "r²SCAN, from cells of slightly less and more volume with the shape and atoms relaxed, at 0 K", "program": "dft", "known_error": "In our tests of r²SCAN on three strongly magnetic metals, the net moment's fall with pressure was within 12% of the measured one in two of them, but three times too small in YFe₂, and in 29 crystals whose d ln m/d ln V was 1 or more, another meta-GGA found no magnetic order in half, and typically differed by a factor of two in the rest."}, "notes": ["The remaining notes are on the crystal's structure and ground state.", "r²SCAN can give a metal moments that are too large, or that the real one lacks, and can choose the wrong order."], "values": {"log_moment_slope_with_log_volume": 3.8, "hydrostatic_bulk_modulus_GPa": 141}, "structure": {"cell": {"a": 9.771, "c": 4.873}, "sites": [["Ti", "16k", 0.0811, 0.2197, 0], ["Cr", "4b", 0, 0.5, 0.25], ["Si", "4a", 0, 0, 0.25], ["Si", "8h", 0.1554, 0.6554, 0]], "relaxed_in": "r²SCAN", "starting_structure": "a guess, made by putting other elements into another crystal's structure, and relaxing or resizing it with learned potentials"}, "ground_state": {"method": "r²SCAN", "program": "dft", "energy_above_hull_meV_per_atom": 0, "magnetic_order": "antiferromagnetic"}, "notes_on_the_results": {"notes": ["With 2% less and more volume (steps of 0.02 in ln V), and the shape and atoms relaxed, in the same magnetic order, the pressure changes by +2.93 and −2.71 GPa, which is a bulk modulus of 141 GPa. Each 1% of volume changes a by 0.32% and c by 0.36%.", "The integral of the spin density's size, which is 0.36 μB per atom, changes by −8.16% when squeezed and by +7.04% when stretched, so d ln m/d ln V is 3.80."]}, "run_times": {"this_property": ["r²SCAN relaxation in a fixed cell, 6 runs (32 atoms, 180 k-points, spin-polarised): from 48 s (2 steps) to 3.1 min (4 steps) on 16 vCPUs (AMD EPYC), summing to 9.0 min."]}}